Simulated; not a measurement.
{"formula": "Cs2Na2IrO4", "space_group": "C2/m", "property": "altermagnetism and spin splitting", "method": {"name": "r²SCAN", "program": "dft", "known_error": "Its classing of a given order agreed with a second analysis for all 137 antiferromagnets in our tests, so it is as sure as the calculated order and structure."}, "notes": ["These values belong to the calculated collinear order, which may well not be the real one, and another order would have others.", "The values leave out spin–orbit coupling.", "The remaining notes are on the crystal's structure and ground state.", "With spin–orbit coupling a gap in r²SCAN is usually too narrow, so it needn't be nearer the real one than the gap without.", "The magnetic orders were compared without spin–orbit coupling, which is strong on Ir, and can change which is lowest.", "r²SCAN can choose the wrong magnetic order, or give one to a crystal that really has none."], "caution": "The crystal's structure or ground state is in some doubt; see the notes after the results.", "structure": {"cell": {"a": 11.974, "b": 5.915, "c": 9.6, "beta": 104.26}, "sites": [["Cs", "4i", 0.1636, 0, 0.3628], ["Cs", "4i", 0.1734, 0, 0.7432], ["Na", "4i", 0.2839, 0, 0.0749], ["Na", "4i", 0.4757, 0, 0.8439], ["Ir", "2a", 0, 0, 0], ["Ir", "2d", 0, 0.5, 0.5], ["O", "4i", 0.3759, 0, 0.5932], ["O", "4i", 0.3947, 0, 0.3128], ["O", "8j", 0.1166, 0.2289, 0.0293]], "relaxed_in": "r²SCAN", "starting_structure": "a calculated one from the Materials Project"}, "values": {"is_altermagnet": false, "largest_spin_moment_within_a_sphere_μB": 1.19}, "ground_state": {"method": "r²SCAN", "program": "dft", "energy_above_hull_meV_per_atom": 4, "magnetic_order": "antiferromagnetic"}, "notes_on_the_results": {"notes": ["In the calculated order, spins are opposed in half of the Ir1–Ir2 pairs at 5.64 Å and in all of the Ir1–Ir1 pairs at 5.91 Å. An element's sites are numbered as they come in the structure. The real crystal's pattern can be another.", "It isn't an altermagnet, since a translation takes one spin's atoms to the other's, which makes the two spins' bands the same at every k-point. None of the orders that were searched is one.", "The remaining notes are on the crystal's structure and ground state.", "The ground state's band edges weren't searched for again with spin–orbit coupling, so its gap with that may be too wide.", "Without a U, the gap in r²SCAN of a compound with moments on an open d shell can be several times too narrow."]}}